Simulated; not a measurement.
{"formula": "RuInSn", "space_group": "P4/nmm", "property": "plasma frequency and Fermi velocity", "method": {"name": "r²SCAN", "program": "The DFT code and BoltzTraP2 26.3.1", "known_error": "In our tests on 28 metals, its plasma frequencies missed the measured ones by 13% in the median and were mostly too high, most of all in the magnets Fe and FeSn, at 1.7 and 2.6 times the measured."}, "notes": ["BoltzTraP2 interpolated the bands from 168 irreducible k-points. The sums over the Fermi surface are at 300 K, without spin–orbit coupling. The plasma frequency is Drude's, unscreened. All electrons are taken to have one mean free path λ, which isn't calculated. Correlations that make electrons heavier are left out."], "values": {"plasma_frequency_eV": 3.97, "rms_fermi_velocity_1e5_m_per_s": 6.52, "resistivity_times_mean_free_path_1e-16_ohm_m2": 20.7, "lowest_plasma_frequency_eV": 3.97, "highest_plasma_frequency_eV": 3.98, "resistivity_times_mean_free_path_along_best_axis_1e-16_ohm_m2": 20.2, "resistivity_times_mean_free_path_along_worst_axis_1e-16_ohm_m2": 21.8}, "structure": {"origin_choice": 2, "cell": {"a": 4.474, "c": 6.12}, "sites": [["Ru", "2a", 0.75, 0.25, 0], ["In", "2c", 0.25, 0.25, 0.2755], ["Sn", "2c", 0.25, 0.25, 0.7452]], "relaxed_in": "r²SCAN", "starting_structure": "a calculated one from the Alexandria database"}, "ground_state": {"method": "r²SCAN", "program": "dft", "energy_above_hull_meV_per_atom": 36, "magnetic_order": "none"}, "notes_on_the_results": {"notes": ["The plasma frequency is 3.97 eV in the ab plane and 3.98 along c, with a root mean square of 3.97. On their own k-mesh, these sums have 0.29 states per eV and atom at the Fermi level.", "The resistivity times λ is 20.2 × 10⁻¹⁶ Ω m² in the ab plane and 21.8 along c, with a harmonic mean of 20.7."]}, "run_times": {"this_property": ["r²SCAN single point with band energies, 2 runs (6 atoms, 392 k-points): 13 s (bands at 72 k-points) and 14 s (bands at 168 k-points) on 4 vCPUs (AMD EPYC).", "r²SCAN single point with band energies (6 atoms, 392 k-points, bands at 320 k-points): 18 s on 16 vCPUs (Intel Xeon).", "BoltzTraP2, band interpolation and Boltzmann transport, 2 runs (6 atoms, 3 bands): 5 s (168 irreducible k-points) and 6 s (72 irreducible k-points) on 4 vCPUs (AMD EPYC).", "Together these used 7.3 vCPU-minutes."]}}